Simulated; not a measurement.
{"formula": "Ba3PdSn2O9", "space_group": "P-3m1", "property": "orbital make-up of the electronic states", "method": {"name": "r²SCAN, with Löwdin's projections of the states", "program": "our DFT code", "known_error": "In our tests on 61 crystals, our DFT code and VASP agreed within 0.05 eV on a centre and 1 point on a share nine times in ten, but another choice of orbitals often changes a share by 10 to 60% of itself, and typically moves a centre by 0.1 eV, or by 0.3 for an early metal's d and 0.7 for a metal's p."}, "notes": ["Our DFT code projects the states on free atoms' orbitals, made orthogonal by Löwdin's method, and our own script averages over energy, so counts and shares are approximate.", "A shell's centre is the mean energy of the middle 80% of its filled states, over all its element's atoms, and its marks are the means around their 10% and 90% points. Its count includes its share of the bonds, so a formally empty shell has one too.", "What a shell has below the lowest energy that is counted, as in the 2s bands of N, O and F, is left out, so its count can be short.", "Energies are from the valence-band top, and states are counted down to −12 eV, or −17 for Ba 5p and Sn 5s. A shell may have gaps between its marks, so its centre is a mean and needn't be a level. Weight in a distant band can pull a mark far out, and the centre too.", "The shares of the highest filled and the lowest empty state are means over any states that are degenerate with them. Those within 0.3 eV can differ, since a flatter band nearby can outweigh that state.", "The rest of the states lies in shells that aren't named, such as most elements' outer s, or in no orbital, as between the atoms. Most metals' empty p shells aren't projected on, so their neighbours' counts and shares take in part of that weight.", "The empty d shell of Ba is projected on for the shares, and not for the counts.", "The d shell of Ba is wide enough to take in part of the neighbours' states, so its weight in the filled states can be too high.", "These states are calculated without spin–orbit coupling, which would split Ba 5p and Sn 5p.", "The remaining notes are on the crystal's structure and ground state.", "The gap of an oxide of Zn, Cd, In or tetravalent Sn in r²SCAN is often half the real one."], "structure": {"cell": {"a": 5.794, "c": 7.095}, "sites": [["Ba", "1a", 0, 0, 0], ["Ba", "2d", "1/3", "2/3", 0.3405], ["Pd", "1b", 0, 0, 0.5], ["Sn", "2d", "1/3", "2/3", 0.8332], ["O", "3e", 0.5, 0, 0], ["O", "6i", 0.1651, 0.8349, 0.6661]], "relaxed_in": "r²SCAN", "starting_structure": "a calculated one from the Alexandria database"}, "values": {"filled_shells": {"Ba 5p": {"electrons_per_atom": 5.9, "centre_eV": -10.29, "lower_mark_eV": -10.6, "upper_mark_eV": -9.0}, "Pd 4d": {"electrons_per_atom": 7.9, "centre_eV": -3.5, "lower_mark_eV": -5.6, "upper_mark_eV": -0.2}, "Sn 5s": {"electrons_per_atom": 0.6, "centre_eV": -7.05, "lower_mark_eV": -8.0, "upper_mark_eV": -4.5}, "Sn 5p": {"electrons_per_atom": 0.9, "centre_eV": -4.3, "lower_mark_eV": -7.2, "upper_mark_eV": -1.7}, "O 2p": {"electrons_per_atom": 5.2, "centre_eV": -2.0, "lower_mark_eV": -5.3, "upper_mark_eV": -0.4}}, "shares_within_0.3_eV_of_the_valence_band_top_percent": {"O 2p": 68, "Pd 4d": 25, "Ba 5d": 3, "the rest": 3}, "shares_within_0.3_eV_of_the_conduction_band_bottom_percent": {"Pd 4d": 42, "O 2p": 32, "Sn 5s": 9, "Sn 5p": 3, "the rest": 13}, "shares_of_the_highest_filled_state_percent": {"O 2p": 67, "Pd 4d": 28, "Ba 5d": 2, "Sn 5p": 1, "the rest": 3}, "shares_of_the_lowest_empty_state_percent": {"Pd 4d": 42, "O 2p": 31, "Sn 5s": 10, "Sn 5p": 3, "Ba 5d": 1, "the rest": 13}}, "ground_state": {"method": "r²SCAN", "program": "our DFT code", "energy_above_hull_meV_per_atom": 57, "magnetic_order": "none"}, "notes_on_the_results": {"notes": ["The highest energy at which Ba 5p holds most of the states is −10.01 eV, and the next band begins 1.60 eV above that."]}, "run_times": {"this_property": ["Our DFT code, r²SCAN single point with density of states, 2 runs (15 atoms, 144 k-points, 968-point k-mesh for the density of states): 15 s each on 16 vCPUs (AMD EPYC).", "Of these, the runs added for the analysis of the shells (methods run: r²SCAN) used 4.0 vCPU-minutes.", "Of these, the runs added for the analysis of the band edges (methods run: r²SCAN) used 4.0 vCPU-minutes.", "A calculation may also rest on runs that weren't added for it."]}}